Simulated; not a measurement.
{"formula": "CdSiO3", "space_group": "P2_1/c", "property": "relaxed structure and ground state", "method": {"name": "revPBE+D3", "program": "dft", "in_general": "The crystal is relaxed with density functional theory in a plane-wave PAW code, using revPBE+D3, with spin. That is revPBE, a GGA functional, with the D3(BJ) correction for dispersion forces. DFT starts from a learned potential's guess (PET-MAD or PET-OMat) where that lies near the starting structure, and from the starting structure too where the guess goes far. A few collinear magnetic orders are tried wherever a moment survives, and the relaxation keeps the starting symmetry unless such an order lowers it. All this is at 0 K, for perfectly ordered crystals, without zero-point energy, spin–orbit coupling or a Hubbard U."}, "structure": {"cell": {"a": 6.998, "b": 7.332, "c": 15.153, "beta": 94.68}, "sites": [["Cd", "4e", 0.0085, 0.1238, 0.2475], ["Cd", "4e", 0.2497, 0.6276, 0.5976], ["Cd", "4e", 0.2536, 0.1195, 0.6011], ["Si", "4e", 0.2398, 0.1633, 0.9099], ["Si", "4e", 0.2405, 0.5882, 0.9099], ["Si", "4e", 0.4553, 0.6232, 0.3006], ["O", "4e", 0.0429, 0.1268, 0.8461], ["O", "4e", 0.0424, 0.6266, 0.848], ["O", "4e", 0.2231, 0.1211, 0.0132], ["O", "4e", 0.228, 0.6291, 0.0141], ["O", "4e", 0.3069, 0.124, 0.4012], ["O", "4e", 0.3064, 0.6236, 0.2128], ["O", "4e", 0.3148, 0.1246, 0.2054], ["O", "4e", 0.4165, 0.6984, 0.8661], ["O", "4e", 0.4172, 0.0549, 0.8658]], "relaxed_in": "revPBE+D3", "starting_structure": "a measured one from the Crystallography Open Database", "before_relaxation": {"space_group": "P2_1/c", "cell": {"a": 6.946, "b": 7.256, "c": 15.07, "beta": 94.79}, "sites": [["Cd", "4e", 0.0123, 0.1239, 0.2485], ["Cd", "4e", 0.2496, 0.6279, 0.5987], ["Cd", "4e", 0.2537, 0.1199, 0.6015], ["Si", "4e", 0.2385, 0.1612, 0.9101], ["Si", "4e", 0.2394, 0.5902, 0.9106], ["Si", "4e", 0.4539, 0.6233, 0.3014], ["O", "4e", 0.0431, 0.1232, 0.8463], ["O", "4e", 0.0428, 0.6305, 0.8491], ["O", "4e", 0.2259, 0.1201, 0.0132], ["O", "4e", 0.2314, 0.6289, 0.0148], ["O", "4e", 0.2977, 0.1239, 0.4004], ["O", "4e", 0.3046, 0.6241, 0.2141], ["O", "4e", 0.3173, 0.1255, 0.2045], ["O", "4e", 0.4158, 0.6982, 0.8667], ["O", "4e", 0.4167, 0.0551, 0.8659]]}}, "values": {"volume_Å3_per_atom": 12.92, "density_g_per_cm3": 4.85, "formation_energy_eV_per_atom": -2.068, "band_gap_eV": 2.79, "least_direct_gap_eV": 2.84, "magnetic_order": "none"}, "measured": ["Measured at an unlisted temperature: a = 6.946 Å, b = 7.256 Å, c = 15.070 Å and β = 94.79° (Weil, Acta Crystallographica E, 2005; COD 2206022). The relaxed volume is 2.4% larger. In the measured cell, the relaxed fractional coordinates put every atom within 0.07 Å of its measured place."], "notes_on_the_results": {"notes": ["Relaxed CdSiO₃: space group P2_1/c, 60 atoms in the primitive cell, 12.92 Å³ per atom, 4.85 g/cm³", "Neighbours: Cd1, Cd2 and Cd3 have 6 O at 2.18 to 2.53 Å [CdO₆ octahedron, uneven bonds, angles 64 to 110°; more O from 3.00 Å]. Si1, Si2 and Si3 have 4 O at 1.61 to 1.68 Å [SiO₄ tetrahedron, angles 101 to 122°]. O1, O2, O6 and O7 have 1 Si at 1.62 to 1.64 Å and 3 Cd at 2.27 to 2.53 Å. O3 and O4 have 1 Si at 1.61 to 1.62 Å and 2 Cd at 2.18 to 2.32 Å. O5 has 2 Si at 1.63 and 1.64 Å (145° apart). O8 and O9 have 2 Si at 1.66 to 1.68 Å (141° apart) and 1 Cd at 2.39 to 2.41 Å. The shortest Cd–Si distance is 3.07 Å, Si–Si 3.12 Å and Cd–Cd 3.47 Å.", "Formation energy: −2.068 eV per atom, from hcp Cd (space group P6_3/mmc), Si (space group Fd-3m) and O₂ molecules.", "Magnetism: no moments survive from a start with parallel spins.", "Band gap (revPBE+D3): 2.79 eV, indirect, from a point near k = (0.46, 0, 0.34) to Γ. The least direct gap is 2.84 eV, at Γ. Here k is in the reciprocal axes of the conventional cell."]}, "run_times": {"this_calculation": ["The learned potential PET-MAD, first guess at the structure, which DFT may not use (60 atoms): 13 s on 4 vCPUs (Intel Xeon).", "revPBE+D3 single point, 2 runs (60 atoms): 13 s (18 k-points, spin-polarised) and 25 s (60 k-points) on 16 vCPUs (AMD EPYC).", "revPBE+D3 relaxation (60 atoms, 18 k-points, 6 steps): 21 s on 16 vCPUs (AMD EPYC).", "revPBE+D3 single point with band energies, 3 runs (60 atoms, 18 k-points): from 11 s (bands at 11 k-points) to 34 s (bands at 60 k-points) on 16 vCPUs (AMD EPYC), summing to 57 s.", "s-dftd3, D3 dispersion energies at several volumes (60 atoms): 1 s on 4 vCPUs (Intel Xeon).", "Together these used 32 vCPU-minutes."]}}